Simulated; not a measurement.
{"formula": "PbTm2Se4", "space_group": "Pnma", "property": "large polarons", "method": {"name": "r²SCAN+rVV10, by Fröhlich's model and Feynman's solution of it, from the band masses, the Born charges and the vibrations at Γ, with the response to a field in r²SCAN", "program": "our DFT code", "known_error": "In our tests on six simple semiconductors and halides, the electrons' coupling lay within 20% of the value that follows from measurements in five (listed by Devreese, arXiv:cond-mat/0004497) and was half of it in CuCl (whose measured phonon we took from memory), and holes, edges of d or f bands and compounds of Pb, Bi or Po weren't tested; none of those tests used our PAW files with 4f in the core."}, "notes": ["Spin–orbit coupling is left out. Where an edge is made of the levels of Pb or Se, other than s levels, it can change that carrier's mass severalfold, and the other values change with the mass.", "With 4f held in the core, the band edges are those of the other electrons, and the real crystal may have a 4f level between them.", "Masses are in electron masses, at the polar phonons' energy from each band edge, and α is the Fröhlich coupling. The model leaves out short-range forces, which can trap a carrier whatever its α.", "Here k is in the reciprocal vectors of the cell that is given.", "The remaining notes are on the crystal's structure and ground state.", "Tm is calculated as trivalent, with its 4f electrons held in the core, so their moment and levels are left out. Its PAW file is pslibrary's, regenerated with an added f projector that was set by agreement with VASP.", "Tm's empty 4f level may really lie below the conduction band, and narrow the gap.", "The gap in r²SCAN+rVV10 is usually too narrow, unless a real 4f level lies inside it.", "With spin–orbit coupling a gap in r²SCAN+rVV10 is usually too narrow, so it needn't be nearer the real one than the gap without.", "The ground state's values with spin–orbit coupling are our DFT code's without it, plus the changes that VASP finds in r²SCAN, since our DFT code can't add it with our PAW files that hold 4f electrons in the core."], "caution": "Some of these results are doubtful; see the notes after them.", "values": {"electron_frohlich_coupling": null, "electron_polaron_binding_meV": null, "electron_polaron_mass_m_e": null, "hole_frohlich_coupling": null, "hole_polaron_binding_meV": null, "hole_polaron_mass_m_e": null, "mean_longitudinal_polar_phonon_meV": null}, "structure": {"cell": {"a": 12.407, "b": 4.048, "c": 14.78}, "sites": [["Pb", "4c", 0.2228, 0.25, 0.1686], ["Tm", "4c", 0.0578, 0.25, 0.3917], ["Tm", "4c", 0.0829, 0.25, 0.9021], ["Se", "4c", 0.0921, 0.25, 0.5769], ["Se", "4c", 0.2943, 0.25, 0.832], ["Se", "4c", 0.3715, 0.25, 0.5288], ["Se", "4c", 0.4798, 0.25, 0.2865]], "relaxed_in": "r²SCAN+rVV10", "starting_structure": "a calculated one from the Materials Project"}, "ground_state": {"method": "r²SCAN+rVV10", "program": "our DFT code", "energy_above_hull_meV_per_atom": 7, "magnetic_order_without_4f_moments": "none"}, "notes_on_the_results": {"notes": ["A polar vibration is so soft that the coupling depends on small errors in the forces. The lowest polar one lies at 26 cm⁻¹, and its kinetic energy is 74% Pb, 15% Tm and 11% Se. Adding (2.5 meV)² to the square of each vibration's energy changes the coupling by more than our limit of 8%.", "ε∞ is 8.23 and ε₀ is 46.3, and 1/ε∞ − 1/ε₀, as a mean over directions, is 0.0989. The longitudinal polar modes that screen most lie between 6 and 27 meV. One mean stands for them only roughly. Of all this, only ε∞ counts as a value.", "Electrons, at a point near k = (0, 0.4, 0.47): the conductivity mass is 1.0, and α uses ⟨√m⟩² = 1.1, over 2 bands. Summed over the polar modes, α is 3.05, and with a mean phonon of 17 meV the length √(ħ/2mω) is 14.6 Å. The polaron is bound by 53.2 meV, and its mass is 2.1. The bands' mixing, which is left out, would make the polaron heavier. By direction and band, the masses run from about 0.48 to 2.3 or more, so one mass stands for them only roughly. None of these numbers for the electrons counts as a value, since they rest on that soft vibration, and since in r²SCAN+rVV10 another valley at Γ, or a flat stretch of the band, lies within 0.05 eV of their edge, and the model leaves that out.", "Holes, at Γ: the conductivity mass is 0.91, and α uses ⟨√m⟩² = 1.1. Summed over the polar modes, α is 3.21, and with a mean phonon of 17 meV the length √(ħ/2mω) is 14.2 Å. The polaron is bound by 55.5 meV, and its mass is 2.7. With the band's anisotropy, the coupling is taken to add to the polaron's mass as α = 4.36 would in a round band. By direction and band, the masses run from about 0.38 to 4.2 or more, so one mass stands for them only roughly. None of these numbers for the holes counts as a value, since they rest on that soft vibration.", "The remaining notes are on the crystal's structure and ground state.", "Learned potentials relaxed some other structures of this formula and put them higher, and DFT didn't calculate them, so one may still be lower.", "The ground state's band edges weren't searched for again with spin–orbit coupling, so its gap with that may be too wide."]}, "run_times": {"this_property": ["Our DFT code, r²SCAN+rVV10 finite-difference Γ-point phonons with their ground state (28 atoms, 24 k-points): 29 min on 16 vCPUs (Intel Xeon).", "Our DFT code, r²SCAN DFPT permittivity and Born charges with their ground state (28 atoms, 24 k-points, 128-point k-mesh for the field's response in a reduced basis): 18 min on 16 vCPUs (Intel Xeon).", "Our DFT code, r²SCAN+rVV10 single point with band energies, 4 runs (28 atoms, 12 k-points): from 14 s (bands at 4 k-points) to 2.4 min (bands at 204 k-points) on 16 vCPUs (Intel Xeon), summing to 3.7 min.", "Our DFT code, r²SCAN+rVV10 single point with band energies (28 atoms, 12 k-points, bands at 1 k-point): 35 s on 4 vCPUs (Intel Xeon).", "Together these used 13 vCPU-hours."]}}